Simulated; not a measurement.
{"formula": "Mn3Pd12Au", "space_group": "P4/mmm", "property": "Bader charges", "method": {"name": "r²SCAN, with Bader's analysis of the density", "program": "our DFT code", "known_error": "In our tests on over 100 crystals, our DFT code's and VASP's mean charges of an element differed by 0.01 e in the median, and by about 0.3 e at most, in perchlorates, where our DFT code's match a calculation with all the electrons."}, "notes": ["Sites are numbered by element in the order of the structure's list, and are given only where an element's atoms differ by 0.05 e or more.", "A Bader charge is not an oxidation state: in a salt it's usually smaller, and in an alloy it also counts how the atoms share the space.", "Our own script averages the atoms' charges, and gives any maximum of the density on a bond between two like atoms of a non-metal or metalloid to those atoms.", "Electrons between the atoms, as in an electride, count as an atom's unless the density has a maximum there.", "The values leave out spin–orbit coupling.", "The remaining notes are on the crystal's structure and ground state.", "r²SCAN can give a metal moments that are too large, or that the real one lacks, and can choose the wrong order."], "caution": "The crystal's structure or ground state is in some doubt; see the notes after the results.", "structure": {"cell": {"a": 3.913, "c": 15.708}, "sites": [["Mn", "1a", 0, 0, 0], ["Mn", "2g", 0, 0, 0.248], ["Pd", "1c", 0.5, 0.5, 0], ["Pd", "1d", 0.5, 0.5, 0.5], ["Pd", "2h", 0.5, 0.5, 0.2471], ["Pd", "4i", 0, 0.5, 0.1237], ["Pd", "4i", 0, 0.5, 0.3704], ["Au", "1b", 0, 0, 0.5]], "relaxed_in": "r²SCAN", "starting_structure": "a calculated one from the Alexandria database"}, "values": {"mean_charges_e": {"Mn": 0.98, "Pd": -0.23, "Au": -0.17}, "charges_of_unlike_sites_e": {"Pd1": -0.32, "Pd2": 0.02, "Pd3": -0.29, "Pd4": -0.32, "Pd5": -0.15}, "mean_basin_volumes_Å3": {"Mn": 10.8, "Pd": 15.9, "Au": 17.2}}, "ground_state": {"method": "r²SCAN", "program": "our DFT code", "energy_above_hull_meV_per_atom": 5, "magnetic_order": "antiferromagnetic", "kind_of_order_is_decided_in_this_method": false}, "notes_on_the_results": {"notes": ["The remaining notes are on the crystal's structure and ground state.", "The magnetic order is undecided, since the lowest states are too close to rank with confidence."]}, "run_times": {"this_property": ["Our DFT code, r²SCAN single point with Bader charges (32 atoms, 576 k-points, spin-polarised): 5.0 min on 16 vCPUs (Intel Xeon)."]}}